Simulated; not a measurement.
{"formula": "Ra2MnWO6", "space_group": "Fm-3m", "property": "orbital make-up of the electronic states", "method": {"name": "r²SCAN+U (U = 1.7 eV on Mn and 3 eV on W), with Löwdin's projections of the states", "program": "our DFT code", "known_error": "In our tests on eleven compounds of Cr to Ni, VASP's U, which acts on other orbitals than our DFT code's, gave the d states 1 to 9 points more of the valence edge, in one made the lowest empty state another band's, and moved the d states' centre up by up to 0.4 eV and the anion's p down by up to 0.6 in the five where those were compared, while another choice of orbitals often changes a share by 10 to 60% of itself."}, "notes": ["Our DFT code projects the states on free atoms' orbitals, made orthogonal by Löwdin's method, and our own script averages over energy, so counts and shares are approximate.", "A shell's centre is the mean energy of the middle 80% of its filled states, over all its element's atoms, and its marks are the means around their 10% and 90% points. Its count includes its share of the bonds, so a formally empty shell has one too.", "What a shell has below the lowest energy that is counted, as in the 2s bands of N, O and F, is left out, so its count can be short.", "Energies are from the valence-band top, and states are counted down to −12 eV. A shell may have gaps between its marks, so its centre is a mean and needn't be a level. Weight in a distant band can pull a mark far out, and the centre too.", "The U lowers the filled states of the shell that it acts on and raises the empty ones, so these figures depend on its size.", "The shares of the highest filled and the lowest empty state are means over any states that are degenerate with them. Those within 0.3 eV can differ, since a flatter band nearby can outweigh that state.", "The rest of the states lies in shells that aren't named, such as most elements' outer s, or in no orbital, as between the atoms. Most metals' empty p shells aren't projected on, so their neighbours' counts and shares take in part of that weight.", "The empty d shell of Ra is projected on for the shares, and not for the counts.", "The d shell of Ra is wide enough to take in part of the neighbours' states, so its weight in the filled states can be too high.", "These states are calculated without spin–orbit coupling, which would split W 5d.", "The remaining notes are on the crystal's structure and ground state.", "Nearly all the compounds of Ra from which the hull is built are copies of like elements' compounds, so a missing competing phase is likelier than usual.", "In our tests on oxides of divalent Mn or Ni, the gap in r²SCAN with a U was mostly too narrow, by up to 1.8 eV.", "r²SCAN+U can choose the wrong magnetic order, or give one to a crystal that really has none."], "caution": "The crystal's structure or ground state is in some doubt; see the notes after the results.", "values": {"filled_shells": {"Mn 3d": {"electrons_per_atom": 5.2, "centre_eV": -2.08, "lower_mark_eV": -4.2, "upper_mark_eV": -0.1}, "W 5d": {"electrons_per_atom": 3.0, "centre_eV": -4.44, "lower_mark_eV": -6.1, "upper_mark_eV": -3.3}, "O 2p": {"electrons_per_atom": 5.1, "centre_eV": -2.59, "lower_mark_eV": -5.1, "upper_mark_eV": -0.9}}, "shares_within_0.3_eV_of_the_valence_band_top_percent": {"Mn 3d": 49, "O 2p": 44, "W 5d": 2, "the rest": 5}, "shares_within_0.3_eV_of_the_conduction_band_bottom_percent": {"W 5d": 60, "O 2p": 18, "Ra 6d": 9, "Mn 3d": 8, "the rest": 4}, "shares_of_the_highest_filled_state_percent": {"Mn 3d": 49, "O 2p": 45, "the rest": 5}, "shares_of_the_lowest_empty_state_percent": {"W 5d": 63, "O 2p": 13, "Ra 6d": 12, "Mn 3d": 8, "the rest": 4}}, "structure": {"cell": {"a": 8.335}, "sites": [["Ra", "8c", 0.25, 0.25, 0.25], ["Mn", "4a", 0, 0, 0], ["W", "4b", 0.5, 0.5, 0.5], ["O", "24e", 0.2677, 0, 0]], "relaxed_in": "r²SCAN+U (U = 1.7 eV on Mn and 3 eV on W)", "starting_structure": "a guess, made by putting other elements into another crystal's structure, with its cell estimated from like compounds, by learned potentials and a fit to DFT's volumes"}, "ground_state": {"method": "r²SCAN+U", "program": "our DFT code", "energy_above_hull_meV_per_atom": 0, "magnetic_order": "antiferromagnetic"}, "notes_on_the_results": {"notes": ["The remaining notes are on the crystal's structure and ground state.", "In rougher runs, whose k-points may differ, another magnetic order lies only 1.7 meV per Mn above the one that is given, and has a gap in r²SCAN+U that is about 0.5 eV narrower."]}, "run_times": {"this_property": ["Our DFT code, r²SCAN+U single point with density of states, 2 runs (20 atoms, 5×5×5 k-mesh, 11×11×11 k-mesh for the density of states, spin-polarised): 56 to 81 s each on 16 vCPUs (Intel Xeon).", "Of these, the runs added for the analysis of the shells (methods run: r²SCAN+U) used 22 vCPU-minutes.", "Of these, the runs added for the analysis of the band edges (methods run: r²SCAN+U) used 15 vCPU-minutes.", "A calculation may also rest on runs that weren't added for it."]}}